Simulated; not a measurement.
{"formula": "LaScO3", "space_group": "Pnma", "property": "surface energy and band edges", "of": {"face": "(1 0 0)", "termination": "2 O, with LaO at 0.96 Å beneath it as cut"}, "method": {"name": "r²SCAN on a slab, with HSE06 for the band edges that are marked so", "program": "dft", "known_error": "In our tests on ten faces, ionisation energies were on average 0.4 eV off in HSE06 and 0.8 in r²SCAN, and up to 1.1 and 1.7 too low (MgO), and seven faces' affinities 0.3 and 0.4 eV off on average, and up to 0.9 and 1.2; the surface energy is untested."}, "notes": ["The band edges are the crystal's own, and leave out the face's states in the gap.", "The cut breaks 13.0 La–O (2.53 to 2.71 Å) and 8.7 Sc–O (2.11 Å) bonds per nm², for the two new faces together.", "The slab is bare and stoichiometric. A learned potential (PET-OMat) chose its cut and starting positions, from which r²SCAN relaxed it, with its middle held. A reconstruction may have been missed.", "The remaining notes are on the crystal's structure and ground state.", "The gap in r²SCAN is typically 20 to 30% too narrow, by our tests."], "structure": {"cell": {"a": 5.795, "b": 8.097, "c": 5.678}, "sites": [["La", "4c", 0.0439, 0.25, 0.4891], ["Sc", "4a", 0, 0, 0], ["O", "4c", 0.4678, 0.25, 0.5979], ["O", "8d", 0.2041, 0.5521, 0.7042]], "relaxed_in": "r²SCAN", "starting_structure": "a measured one from the Crystallography Open Database", "slab": {"atoms": 60, "thickness_A": 17.4, "surface_cell": {"a": 5.68, "b": 8.1, "gamma": 90.0}}}, "values": {"surface_energy_J_per_m2": 1.25, "ionisation_energy_eV": 6.2, "electron_affinity_eV": 1.7, "ionisation_energy_hse06_eV": 6.88, "electron_affinity_hse06_eV": 1.04, "gap_at_face_eV": 4.11, "filled_surface_states_above_valence_top_eV": 0.39, "tensile_surface_stress_averaged_over_directions_N_per_m": 0.8, "outer_atoms_move_out_from_slab_middle_A": {"O": -0.31}}, "ground_state": {"method": "r²SCAN", "program": "dft", "energy_above_hull_meV_per_atom": 0, "magnetic_order": "none"}, "run_times": {"this_property": ["The learned potential PET-OMat, first guess at the structure, which DFT may not use (20 atoms): 7 s on 4 vCPUs (AMD EPYC).", "The learned potential PET-OMat, screening and relaxations of candidate slabs, 4 runs (at most 128 atoms): from 60 s (1 face) to 8.3 min (13 faces) on 16 vCPUs (AMD EPYC), summing to 12 min.", "r²SCAN relaxation in a fixed cell, 6 runs (cell with vacuum): from 55 s (40 atoms, 6 k-points, 6 steps) to 4.3 min (40 atoms, 9 k-points, 9 steps) on 16 vCPUs, summing to 14 min.", "r²SCAN single point, 8 runs: from 7 s (20 atoms, 60 k-points) to 52 s (40 atoms, 12 k-points, cell with vacuum) on 4 vCPUs (AMD EPYC), summing to 3.9 min.", "r²SCAN single point, 7 runs: from 21 s (20 atoms, 900 k-points) to 10 min (60 atoms, 100 k-points, cell with vacuum) on 16 vCPUs, summing to 15 min.", "r²SCAN single point with band energies, 3 runs (60 atoms, cell with vacuum): from 2.1 min (16 k-points, bands at 28 k-points) to 4.2 min (12 k-points, bands at 22 k-points) on 16 vCPUs, summing to 10 min.", "r²SCAN single point with band energies, 2 runs (20 atoms, bands at 1 k-point): 6 s (24 k-points) and 6 s (36 k-points) on 4 vCPUs (AMD EPYC).", "HSE06 single point with band energies (20 atoms, 24 k-points, bands at 4 k-points): 1.7 min on 16 vCPUs (Intel Xeon).", "HSE06 single point, 3 runs (40 atoms, cell with vacuum): from 6.4 min (6 k-points) to 24 min (9 k-points) on 16 vCPUs, summing to 41 min.", "Together these used 26 vCPU-hours.", "These runs were for 4 cuts of its faces together."]}}